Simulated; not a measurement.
{"formula": "CaSbO2At", "space_group": "Cmcm", "property": "refractive index and optical absorption", "method": {"name": "r²SCAN by independent particles, moved to HSE06's gap, without excitons, local fields, phonons or spin–orbit coupling", "program": "dft", "known_error": "In our tests on 54 crystals with direct gaps over 1.2 eV, it missed the refractive index measured below the gap by 3% on average, while Abbe numbers were about a quarter too high, and absorption near the edge was often only half the measured."}, "notes": ["If p, d or f levels of Sb and At form a band edge, spin–orbit coupling mixes them, which can shrink the spread between polarisations.", "The onsets share the error of HSE06's gap. We have no test against measurement on compounds of Po or At, and in our tests on 56 of Tl, Pb or Bi, HSE06 without spin–orbit coupling missed the measured gap by 0.5 eV on average, and was usually too wide.", "Coordinates of k are in the reciprocal axes of the conventional cell.", "The remaining notes are on the crystal's structure and ground state.", "Nearly all the compounds of At from which the hull is built are copies of like elements' compounds, so a missing competing phase is likelier than usual.", "Spin–orbit coupling, left out unless a result names it, is strong in At. In our r²SCAN tests it raised four astatides' formation energies by 0.2 eV per At atom, lowered KAtF₄'s by as much, and narrowed the astatides' gaps by up to 0.9 eV.", "The gap in r²SCAN is typically 20 to 30% too narrow, by our tests.", "With spin–orbit coupling a gap in r²SCAN is usually too narrow, so it needn't be nearer the real one than the gap without."], "caution": "Some of these results are doubtful; see the notes after them.", "structure": {"cell": {"a": 5.716, "b": 13.608, "c": 5.517}, "sites": [["Ca", "4c", 0, 0.0855, 0.25], ["Sb", "4c", 0, 0.4299, 0.25], ["O", "8e", 0.2724, 0, 0], ["At", "4c", 0, 0.7608, 0.25]], "relaxed_in": "r²SCAN", "starting_structure": "a guess, made by putting other elements into another crystal's structure, with its cell estimated from like compounds, by learned potentials and a fit to DFT's volumes"}, "values": {"refractive_index_at_long_wavelengths": 2.3, "electronic_permittivity": 5.29, "refractive_index_at_589_nm": 2.42, "refractive_index_at_589_nm_by_polarisation": {"along a": 2.49, "along b": 2.33, "along c": 2.42}, "birefringence_at_long_wavelengths": 0.12, "birefringence_at_589_nm": 0.154, "abbe_number": 15, "onset_of_direct_absorption_at_1_per_μm_eV": 3.6, "onset_above_band_gap_eV": 0.55, "onset_of_direct_absorption_at_10_per_μm_eV": 3.75, "direct_absorption_at_589_nm_per_μm": 0, "efficiency_of_an_ideal_solar_cell_0.5_μm_thick_by_direct_absorption_percent": 0.7}, "ground_state": {"method": "r²SCAN", "program": "dft", "energy_above_hull_meV_per_atom": 0, "magnetic_order": "none"}, "notes_on_the_results": {"notes": ["Every transition is moved up by 0.41 eV, which makes the least direct gap 3.60 eV, as in HSE06. The band gap in HSE06 is 3.05 eV, and without phonons nothing is absorbed between the two.", "The transition across r²SCAN's least direct gap, at a point near k = (0.2, 0, 0), is allowed: its Kane energy 2|p|²/m is 2.05 eV, as a mean over polarisations (6.2 along a, 0.00 along b and 0.00 along c).", "Some polarisation reaches 1 per μm at 3.60 eV, and at 3.75 eV all of them do, a spread of 0.15 eV. By axis, it is first reached at 3.60 eV along a, 3.72 eV along b and 3.75 eV along c.", "Up to 11 eV, the mean ε₂, smoothed by 0.1 eV, has peaks of 10 at 5.3 eV, 8.6 at 6.0 eV and 4.0 at 9.6 eV.", "Sunlight (AM1.5G) offers 1.6 mA/cm² above the band gap of 3.05 eV, of which a film 500 nm thick on a mirror, with no reflection at its front, absorbs 0.3 by direct transitions. With only the radiative loss of a perfect absorber with that gap, a film's efficiency would be 0.7%. With so indirect a gap a real film also absorbs with a phonon's help, as silicon does, and could be far more efficient.", "Spin–orbit coupling, which is left out, narrows the least direct gap by 0.78 eV, and may move the onsets by as much. A solar cell's efficiency could be far from this one."]}, "run_times": {"this_property": ["HSE06 single point with band energies (10 atoms, 48 k-points, bands at 4 k-points): 14 s on 16 vCPUs (Intel Xeon).", "r²SCAN single point with independent-particle optics, 2 runs (10 atoms, 72 k-points): 31 s (1 k-point for the optics, 30 empty bands) and 8.0 min (51 empty bands, k·p interpolation between the k-points) on 4 vCPUs (Intel Xeon).", "Together these used 38 vCPU-minutes."]}}